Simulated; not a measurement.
{"formula": "C6H4Ag2N2O5", "space_group": "P2_1/c", "property": "band gap", "method": {"name": "HSE06, without phonons or spin–orbit coupling, but for the values that name the coupling", "program": "dft", "known_error": "In our tests on 80 compounds of Cu or Ag, HSE06 missed the measured gap by 0.35 eV on average, and was usually too narrow."}, "notes": ["Coordinates of k are in the reciprocal axes of the conventional cell."], "caution": "The crystal's structure or ground state is in some doubt; see the notes after the results.", "structure": {"cell": {"a": 7.328, "b": 15.986, "c": 7.134, "beta": 113.2}, "sites": [["Ag", "4e", 0.0212, 0.1107, 0.4673], ["Ag", "4e", 0.2587, 0.604, 0.8402], ["C", "4e", 0.0412, 0.1891, 0.9873], ["C", "4e", 0.2276, 0.2194, 0.1588], ["C", "4e", 0.352, 0.0697, 0.2712], ["C", "4e", 0.3712, 0.1639, 0.285], ["C", "4e", 0.4225, 0.1697, 0.8276], ["C", "4e", 0.4347, 0.7247, 0.5473], ["O", "4e", 0.0121, 0.1112, 0.9759], ["O", "4e", 0.0681, 0.7423, 0.6337], ["O", "4e", 0.1827, 0.5153, 0.2465], ["O", "4e", 0.2732, 0.0374, 0.3819], ["O", "4e", 0.424, 0.0315, 0.1638], ["N", "4e", 0.255, 0.1981, 0.6834], ["N", "4e", 0.4616, 0.6927, 0.068], ["H", "4e", 0.1632, 0.5072, 0.372], ["H", "4e", 0.3259, 0.5241, 0.2868], ["H", "4e", 0.2993, 0.7031, 0.4263], ["H", "4e", 0.442, 0.1026, 0.8461]], "relaxed_in": "r²SCAN+rVV10", "starting_structure": "a measured one from the Crystallography Open Database"}, "values": {"band_gap_eV": 2.9, "gap_type": "indirect, but nearly direct", "valence_top_at": "zone-boundary point k = (0, 0, 0.5)", "conduction_bottom_at": "zone-boundary point k = (0.5, 0, 0)", "least_direct_gap_eV": 2.91, "least_direct_gap_at": "zone-boundary point k = (0.5, 0, 0)", "band_gap_with_spin_orbit_eV": 2.88}, "ground_state": {"method": "r²SCAN+rVV10", "program": "dft", "energy_above_hull_meV_per_atom": 235, "band_gap_eV": 1.65, "magnetic_order": "none"}, "notes_on_the_results": {"notes": ["The gap with spin–orbit coupling is HSE06's, less the 0.02 eV that the coupling takes from the gap in r²SCAN on this structure.", "The remaining notes are on the crystal's structure and ground state.", "Its volume ends 7% smaller than in the measured structure from which it began."]}, "run_times": {"this_property": ["HSE06 single point with band energies (76 atoms, 12 k-points, bands at 7 k-points): 43 s on 32 vCPUs (AMD EPYC).", "r²SCAN single point, 2 runs (76 atoms): 12 s (16 k-points) and 37 s (60 k-points) on 16 vCPUs (AMD EPYC).", "r²SCAN single point with band energies, 2 runs (76 atoms, 16 k-points): 25 s (bands at 27 k-points) and 32 s (bands at 49 k-points) on 16 vCPUs (AMD EPYC).", "r²SCAN+SOC single point with band energies (76 atoms, 16 k-points, with a search for the band edges over many further k-points): 54 s on 16 vCPUs (AMD EPYC).", "Together these used 66 vCPU-minutes.", "Of these, the runs added for a study of the band edges with spin–orbit coupling (methods run: r²SCAN, r²SCAN+SOC) used 43 vCPU-minutes.", "A calculation may also rest on runs that weren't added for it."]}}